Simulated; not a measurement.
{"formula": "Fe3Co", "space_group": "Imma", "property": "magnetic moments under pressure", "method": {"name": "r²SCAN, from cells of slightly less and more volume with the shape and atoms relaxed, at 0 K", "program": "dft", "known_error": "In our tests of r²SCAN on three strongly magnetic metals, the net moment's fall with pressure was within 12% of the measured one in two of them, but three times too small in YFe₂, and in 29 crystals whose d ln m/d ln V was 1 or more, another meta-GGA found no magnetic order in half, and typically differed by a factor of two in the rest."}, "notes": ["The remaining notes are on the crystal's structure and ground state.", "r²SCAN puts the magnetic metals Cr, Fe and Co too low in energy beside many of their compounds, so one that has been made can seem unstable, most of all where that element is among its competing phases.", "r²SCAN can give a metal moments that are too large, or that the real one lacks, and can choose the wrong order."], "caution": "The crystal's structure or ground state is in some doubt; see the notes after the results.", "structure": {"cell": {"a": 2.831, "b": 4.024, "c": 16.12}, "sites": [["Fe", "4e", 0, 0.25, 0.0622], ["Fe", "4e", 0, 0.25, 0.3128], ["Fe", "4e", 0, 0.25, 0.5647], ["Co", "4e", 0, 0.25, 0.8114]], "relaxed_in": "r²SCAN", "starting_structure": "a calculated one from the Alexandria database"}, "values": {"log_moment_slope_with_log_volume": 0.45, "hydrostatic_bulk_modulus_GPa": 193}, "ground_state": {"method": "r²SCAN", "program": "dft", "energy_above_hull_meV_per_atom": 27, "magnetic_order": "ferromagnetic"}, "notes_on_the_results": {"notes": ["With 2% less and more volume (steps of 0.02 in ln V), and the shape and atoms relaxed, in the same magnetic order, the pressure changes by +4.06 and −3.67 GPa, which is a bulk modulus of 193 GPa. Each 1% of volume changes a by 0.32%, b by 0.35% and c by 0.33%.", "The integral of the spin density's size, which is 2.76 μB per atom, changes by −0.90% when squeezed and by +0.92% when stretched, so d ln m/d ln V is 0.45. The net moment changes by −0.061 and +0.064 μB per formula unit.", "The remaining notes are on the crystal's structure and ground state.", "Another structure of this formula, one from the Materials Project in space group P4/mmm, lies 22 meV per atom below the crystal."]}, "run_times": {"this_property": ["r²SCAN relaxation in a fixed cell, 8 runs (8 atoms, 960 k-points, spin-polarised): from 9 s (1 step) to 35 s (3 steps) on 16 vCPUs, summing to 2.9 min."]}}